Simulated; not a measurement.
{"formula": "ThAu2", "space_group": "P6/mmm", "property": "surface energy and work function", "of": {"face": "(0 0 0 1)", "terminations": ["Th, with 2 Au at 1.73 Å beneath it as cut", "2 Au, with Th at 1.73 Å beneath it as cut"]}, "method": {"name": "r²SCAN on a slab", "program": "dft", "known_error": "In our r²SCAN tests, work functions were 0.2 eV too low on average and up to 0.7 (37 faces of 16 crystals), and five elements' mean surface energies within 21% of measurement; compounds' are untested."}, "notes": ["The slab was started in the crystal's magnetic order, and no other was tried at the face.", "The surface stress is rough: in our test on one face of a metal, it went from 0.8 to 1.9 N/m with the mesh and the thickness.", "The cut breaks 30.3 Th–Au (3.25 Å), 10.1 Au–Au (3.45 Å) and 5.1 Th–Th (3.45 Å) bonds per nm², for the two new faces together.", "The slab's two sides differ, so its energy and stress are their means, and any pair of numbers is in the order of the terminations.", "The slab is bare and stoichiometric. A learned potential (PET-OMat) chose its cut and starting positions, from which r²SCAN relaxed it, with its middle held. A reconstruction may have been missed, and no other thickness was tried.", "The values leave out spin–orbit coupling."], "structure": {"cell": {"a": 4.78, "c": 3.449}, "sites": [["Th", "1a", 0, 0, 0], ["Au", "2d", "1/3", "2/3", 0.5]], "relaxed_in": "r²SCAN", "starting_structure": "a measured one from the Crystallography Open Database", "slab": {"atoms": 12, "thickness_A": 13.8, "surface_cell": {"a": 4.78, "b": 4.78, "gamma": 120.0}}}, "values": {"mean_surface_energy_J_per_m2": 1.25, "work_function_eV": [2.82, 4.69], "mean_tensile_surface_stress_averaged_over_directions_N_per_m": 0.0, "outer_atoms_move_out_from_slab_middle_A": [{"Th": -0.25}, {"Au": -0.17}]}, "ground_state": {"method": "r²SCAN", "program": "dft", "energy_above_hull_meV_per_atom": 0, "magnetic_order": "none"}, "notes_on_the_results": {"notes": ["Another cut of this face gives 1.17 J/m²."]}, "run_times": {"this_property": ["The learned potential PET-OMat, first guess at the structure, which DFT may not use (3 atoms): 7 s on 4 vCPUs (Intel Xeon).", "The learned potential PET-OMat, screening and relaxations of candidate slabs, 3 runs (at most 96 atoms): from 19 s (1 face) to 88 s (12 faces) on 16 vCPUs, summing to 2.1 min.", "r²SCAN relaxation in a fixed cell, 6 runs (spin-polarised, cell with vacuum): from 36 s (12 atoms, 64 k-points, 5 steps) to 3.9 min (24 atoms, 44 k-points, 5 steps) on 16 vCPUs, summing to 8.9 min.", "r²SCAN single point, 5 runs (spin-polarised, cell with vacuum): from 32 s (12 atoms, 144 k-points) to 8.8 min (24 atoms, 96 k-points) on 16 vCPUs (Intel Xeon), summing to 15 min.", "r²SCAN single point, 5 runs (spin-polarised): from 42 s (3 atoms, 2,736 k-points) to 9.7 min (6 atoms, 1,596 k-points) on 4 vCPUs (Intel Xeon), summing to 25 min.", "r²SCAN single point (24 atoms, 84 k-points, spin-polarised, cell with vacuum): 5 s on one H100 GPU.", "Together these used 8.7 vCPU-hours and 5 s of an H100.", "These runs were for 6 cuts of its faces together."]}}